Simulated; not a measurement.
{"formula": "YZr5Si5O20(PO4)", "space_group": "C222", "property": "band gap", "method": {"name": "HSE06, without phonons or spin–orbit coupling, but for the values that name the coupling", "program": "dft", "known_error": "In our tests on crystals other than halides to which it gave 4 to 6 eV, HSE06 missed 14 measured band gaps by 0.4 eV on average, nearly always too narrow, and 28 edges of absorption by as much, either way."}, "notes": ["Whether the gap is direct is left open, since the calculated cell is nearly 6 copies of a smaller one, whose bands it folds together."], "structure": {"cell": {"a": 5.97, "b": 9.443, "c": 28.424}, "sites": [["Y", "4k", 0.25, 0.25, 0.5861], ["Zr", "2a", 0, 0, 0], ["Zr", "2c", 0.5, 0, 0.5], ["Zr", "4i", 0, 0, 0.3281], ["Zr", "4j", 0, 0.5, 0.1643], ["Zr", "4k", 0.25, 0.25, 0.2461], ["Zr", "4k", 0.25, 0.25, 0.9179], ["Si", "2b", 0, 0.5, 0], ["Si", "2d", 0, 0, 0.5], ["Si", "4i", 0, 0, 0.164], ["Si", "4j", 0, 0.5, 0.3279], ["Si", "4k", 0.25, 0.25, 0.0821], ["Si", "4k", 0.25, 0.25, 0.7533], ["P", "4k", 0.25, 0.25, 0.4145], ["O", "8l", 0.0703, 0.1577, 0.7231], ["O", "8l", 0.0707, 0.1583, 0.0518], ["O", "8l", 0.0707, 0.3417, 0.1124], ["O", "8l", 0.0715, 0.3415, 0.7838], ["O", "8l", 0.0909, 0.3405, 0.4448], ["O", "8l", 0.0921, 0.1597, 0.3841], ["O", "8l", 0.1783, 0.4061, 0.2976], ["O", "8l", 0.1792, 0.0916, 0.1943], ["O", "8l", 0.1795, 0.0917, 0.8662], ["O", "8l", 0.1793, 0.4083, 0.9697], ["O", "8l", 0.186, 0.0892, 0.5298], ["O", "8l", 0.1864, 0.4131, 0.6425]], "relaxed_in": "r²SCAN", "starting_structure": "a calculated one from the Materials Project"}, "values": {"band_gap_eV": 5.84, "gap_type": null, "least_direct_gap_eV": null, "band_gap_with_spin_orbit_eV": 5.84}, "ground_state": {"method": "r²SCAN", "program": "dft", "energy_above_hull_meV_per_atom": 18, "band_gap_eV": 4.59, "magnetic_order": "none"}, "notes_on_the_results": {"notes": ["Spin–orbit coupling doesn't change the gap in r²SCAN on this structure, and so is taken not to change HSE06's."]}, "run_times": {"this_property": ["HSE06 single point with band energies (72 atoms, 12 k-points, bands at 3 k-points): 2.3 min on 32 vCPUs (Intel Xeon).", "r²SCAN+SOC single point with band energies (72 atoms, 16 k-points, with a search for the band edges over many further k-points): 4.3 min on 16 vCPUs (AMD EPYC).", "Together these used 2.4 vCPU-hours.", "Of these, the runs added for a study of the band edges with spin–orbit coupling (methods run: r²SCAN+SOC) used 69 vCPU-minutes.", "A calculation may also rest on runs that weren't added for it."]}}